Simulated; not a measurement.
{"formula": "Nb8Ir", "space_group": "Fmmm", "property": "Mössbauer parameters", "of": {"nucleus": "193Ir"}, "method": {"name": "r²SCAN", "program": "dft", "known_error": "These runs use's own PAW data, which differ from the ground state's."}, "notes": ["Spin–orbit coupling is left out, which can move the gradients at and beside Ir. In our tests it moved some heavy elements' by next to nothing, and Bi's in Bi₂Se₃ by over half."], "structure": {"cell": {"a": 4.612, "b": 9.822, "c": 13.843}, "sites": [["Nb", "8h", 0, 0.3356, 0], ["Nb", "8i", 0, 0, 0.3364], ["Nb", "16m", 0, 0.1645, 0.1652], ["Ir", "4a", 0, 0, 0]], "relaxed_in": "r²SCAN", "starting_structure": "a calculated one from the Alexandria database"}, "values": {"sites": {"Ir": {"isomer_shift_mm_per_s": 1.53, "quadrupole_splitting_mm_per_s": -1.0, "Vzz_1e21_V_per_m2": -5.99, "asymmetry": 0.69, "Vzz_axis": "along c"}}}, "ground_state": {"method": "r²SCAN", "program": "dft", "energy_above_hull_meV_per_atom": 14, "magnetic_order": "none"}, "notes_on_the_results": {"notes": ["The parameters are for atoms at rest. Velocities are for the γ ray of 73 keV. The splitting has the sign of eQVzz, for the ground level's tabulated quadrupole moment Q of +751 mb (Stone, IAEA, INDC(NDS)-0833, 2021).", "By Löwdin's projections in the DFT code, Ir's d orbitals hold 7.78 electrons, and dxy + dx²−y² − (dxz + dyz)/2 − dz² is −0.06, with z along the axis of Vzz. These counts move charge from anions to cations, so they compare only between sites with like neighbours, and to about 0.03 electron. A positive imbalance makes Vzz more positive, but uneven p orbitals, which aren't counted, often outweigh it.", "The isomer shift is against Ir metal, from the density at the nucleus by a straight line that is fitted to the measured shifts of 7 sites. So few sites make the known error itself unsure, and five of them are complex ions, which we calculated in salts of our own choice."]}, "run_times": {"this_property": ["r²SCAN single point with electric field gradients (9 atoms, 2,592 k-points): 65 s on 4 vCPUs (Intel Xeon).", "r²SCAN single point with electric field gradients on a coarser k-mesh as a check (9 atoms, 1,372 k-points): 1.9 min on 4 vCPUs (Intel Xeon).", "r²SCAN single point (9 atoms, 648 k-points): 32 s on 4 vCPUs (AMD EPYC).", "Together these used 14 vCPU-minutes."]}}